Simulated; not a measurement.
{"formula": "Mg3BiN", "space_group": "Pm-3m", "property": "orbital make-up of the electronic states", "method": {"name": "r²SCAN, with Löwdin's projections of the states", "program": "our DFT code", "known_error": "In our tests on 61 crystals, our DFT code and VASP agreed within 0.05 eV on a centre and 1 point on a share nine times in ten, but another choice of orbitals often changes a share by 10 to 60% of itself, and typically moves a centre by 0.1 eV, or by 0.3 for an early metal's d and 0.7 for a metal's p."}, "notes": ["Our DFT code projects the states on free atoms' orbitals, made orthogonal by Löwdin's method, and our own script averages over energy, so counts and shares are approximate.", "A shell's centre is the mean energy of the middle 80% of its filled states, over all its element's atoms, and its marks are the means around their 10% and 90% points. Its count includes its share of the bonds, so a formally empty shell has one too.", "What a shell has below the lowest energy that is counted, as in the 2s bands of N, O and F, is left out, so its count can be short.", "Energies are from the valence-band top, and states are counted down to −12 eV, or −17 for Bi 6s. A shell may have gaps between its marks, so its centre is a mean and needn't be a level. Weight in a distant band can pull a mark far out, and the centre too.", "The shares of the highest filled and the lowest empty state are means over any states that are degenerate with them. Those within 0.3 eV can differ, since a flatter band nearby can outweigh that state.", "These states are calculated without spin–orbit coupling, which would split Bi 6p.", "The remaining notes are on the crystal's structure and ground state.", "Without spin–orbit coupling, the gap in r²SCAN of a compound of Pb, Bi or Po can be far wider than the real one, as it is in PbTe and Bi₂Te₃.", "With spin–orbit coupling a gap in r²SCAN is usually too narrow, so it needn't be nearer the real one than the gap without."], "caution": "Some of these results are doubtful; see the notes after them.", "structure": {"cell": {"a": 4.396}, "sites": [["Mg", "3c", 0, 0.5, 0.5], ["Bi", "1a", 0, 0, 0], ["N", "1b", 0.5, 0.5, 0.5]], "relaxed_in": "r²SCAN", "starting_structure": "a calculated one from the Open Quantum Materials Database"}, "values": {"filled_shells": {"Bi 6s": {"electrons_per_atom": 1.8, "centre_eV": -11.05, "lower_mark_eV": -11.4, "upper_mark_eV": -7.9}, "Bi 6p": {"electrons_per_atom": 5.0, "centre_eV": -2.45, "lower_mark_eV": -5.1, "upper_mark_eV": -0.7}, "N 2p": {"electrons_per_atom": 5.0, "centre_eV": -3.04, "lower_mark_eV": -4.9, "upper_mark_eV": -1.1}}, "shares_within_0.3_eV_of_the_valence_band_top_percent": {"Bi 6p": 64, "N 2p": 31, "the rest": 5}, "shares_within_0.3_eV_of_the_conduction_band_bottom_percent": {"N 2p": 2, "Bi 6p": 2, "the rest": 96}, "shares_of_the_highest_filled_state_percent": {"Bi 6p": 67, "N 2p": 31, "the rest": 2}, "shares_of_the_lowest_empty_state_percent": {"the rest": 100}}, "ground_state": {"method": "r²SCAN", "program": "our DFT code", "energy_above_hull_meV_per_atom": 0, "magnetic_order": "none"}, "notes_on_the_results": {"notes": ["The rest of the states lies in shells that aren't named, such as most elements' outer s, or in no orbital, as between the atoms. At the conduction-band bottom it is so large that the named shells are a poor description. Most metals' empty p shells aren't projected on, so their neighbours' counts and shares take in part of that weight."]}, "run_times": {"this_property": ["Our DFT code, r²SCAN single point with density of states (5 atoms, 6×6×6 k-mesh, 13×13×13 k-mesh for the density of states): 7 s on 4 vCPUs (AMD EPYC)."]}}